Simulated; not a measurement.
{"formula": "Cr2O3", "space_group": "R-3c", "property": "the elastic constants, and the bulk, shear and Young's moduli, in a hybrid", "method": {"name": "small strains in a hybrid, starting from the crystal as relaxed in r²SCAN0", "program": "dft", "run_in": "r²SCAN0", "as_run": ["The DFT code strained the relaxed crystal in r²SCAN0. Its stresses aren't corrected for its coarse k-mesh, since r²SCAN may not hold this insulator's state."], "in_general": "The crystal is strained slightly along each independent direction, in the hybrid that relaxed it and its own magnetic order. Each cell's atoms are relaxed on a coarse k-mesh, and r²SCAN's change of stress on a fine one corrects for that, except in a magnetic or correlated insulator, or where a strain nearly closes r²SCAN's gap. The moduli are Hill's means at 0 K. The DFT code relaxes the crystal and each strained cell's atoms, and gives the stresses. Our own scripts combine them and fit the constants."}, "caution": "Some of these results are doubtful; see the notes after them.", "values": {"bulk_modulus_in_GPa": 253, "shear_modulus_in_GPa": 136, "Young's_modulus_in_GPa": 345}, "structure": {"cell": {"a": 4.942, "c": 13.542}, "sites": [["Cr", "12c", 0, 0, 0.1523], ["O", "18e", 0.3049, 0, 0.25]], "relaxed_in": "r²SCAN0", "starting_structure": "a measured one from the Crystallography Open Database"}, "notes_on_the_results": {"notes": ["The DFT code strained the relaxed crystal in r²SCAN0. Its stresses aren't corrected for its coarse k-mesh, since r²SCAN may not hold this insulator's state.", "Elastic constants in GPa (atoms relaxed under strains of about 1%, x along a and y in the plane of a and b): C₁₁ = 412, C₁₂ = 168, C₁₃ = 182, C₃₃ = 393, C₄₄ = 171, C₁₄ = −18.0.", "A polycrystal, by Hill's mean: bulk modulus 253 GPa, shear modulus 136 GPa, Young's modulus 345 GPa, Poisson's ratio 0.27."]}, "run_times": {"this_calculation": ["r²SCAN0 relaxation in a fixed cell for the elastic constants, 5 runs (10 atoms, 4×4×4 k-mesh, spin-polarised): from 2.0 min (3 steps) to 5.3 min (5 steps) on 16 vCPUs (AMD EPYC), summing to 19 min."]}}